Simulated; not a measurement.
{"formula": "Ba2FeAs2O6", "space_group": "C2/m", "property": "refractive index and optical absorption", "method": {"name": "r²SCAN+U by independent particles, moved to HSE06's gap, without excitons, local fields, phonons or spin–orbit coupling", "program": "dft", "known_error": "We have no test on magnets, and in our tests on 54 other crystals with direct gaps over 1.2 eV, it missed the refractive index measured below the gap by 3% on average."}, "notes": ["Those differ slightly, which adds to the error of any difference between the runs, and can by itself fail a check.", "In a magnet one shift for all transitions is crude, and those within an ion's own shell, which colour many such crystals, are missing.", "The onsets share the error of HSE06's gap. In our tests on 44 magnetic insulators of 3d metals, HSE06 missed the measured gap, mostly an edge of absorption, by 0.7 eV on average, and was usually too wide.", "Coordinates of k are in the reciprocal axes of the conventional cell.", "The remaining notes are on the crystal's structure and ground state.", "In our tests on oxides, the gap in r²SCAN with a U missed measured ones by 0.5 eV on average, and was about as often too wide as too narrow.", "r²SCAN+U can choose the wrong magnetic order, or give one to a crystal that really has none."], "caution": "The crystal's structure or ground state is in some doubt; see the notes after the results.", "values": {"refractive_index_at_long_wavelengths": 1.9, "electronic_permittivity": 3.6, "refractive_index_at_589_nm": 1.95, "refractive_index_at_589_nm_by_polarisation": {"along c": 1.9, "along a": 1.98, "along b": 1.98}, "birefringence_at_long_wavelengths": 0.062, "birefringence_at_589_nm": 0.074, "abbe_number": 21, "onset_of_direct_absorption_at_1_per_μm_eV": 3.15, "onset_above_band_gap_eV": 0.15, "onset_of_direct_absorption_at_10_per_μm_eV": 4.21, "direct_absorption_at_589_nm_per_μm": 0, "efficiency_of_an_ideal_solar_cell_0.5_μm_thick_by_direct_absorption_percent": 2.3}, "structure": {"cell": {"a": 9.81, "b": 5.851, "c": 6.961, "beta": 92.38}, "sites": [["Ba", "4i", 0.3293, 0, 0.8286], ["Fe", "2a", 0, 0, 0], ["As", "4i", 0.3354, 0, 0.299], ["O", "4i", 0.1759, 0, 0.1693], ["O", "8j", 0.0888, 0.2728, 0.823]], "relaxed_in": "r²SCAN+U (U = 2.5 eV on Fe)", "starting_structure": "a calculated one from the Alexandria database"}, "ground_state": {"method": "r²SCAN+U", "program": "dft", "energy_above_hull_meV_per_atom": 111, "magnetic_order": "ferromagnetic", "kind_of_order_is_decided_in_this_method": false}, "notes_on_the_results": {"notes": ["Every transition is moved up by 0.48 eV, which makes the least direct gap 3.12 eV, as in HSE06. The band gap in HSE06 is 3.00 eV, and without a phonon or the flip of a spin nothing is absorbed between the two.", "The transition across r²SCAN+U's least direct gap, at a point near k = (0, 0.65, 0), is weak: its Kane energy 2|p|²/m is 0.07 eV, as a mean over polarisations. The first transition at that point whose mean Kane energy is 1 eV or more lies 2.32 eV higher.", "Some polarisation reaches 1 per μm at 3.13 eV, and at 4.04 eV all of them do, a spread of 0.91 eV. The first polarisation lies along b and the last at 27° from c, 90° apart. In between, the strongest absorption falls back to 1.2 per μm, at 3.54 eV.", "Up to 10 eV, the mean ε₂, smoothed, has peaks of 0.29 at 3.3 eV, 2.7 at 5.8 eV, 2.9 at 7.0 eV and 3.9 at 9.3 eV.", "Sunlight (AM1.5G) offers 1.9 mA/cm² above the band gap of 3.00 eV, of which a film 500 nm thick on a mirror, with no reflection at its front, absorbs 1.0 by direct transitions. With only the radiative loss of a perfect absorber with that gap, a film's efficiency would be 2.3%.", "The remaining notes are on the crystal's structure and ground state.", "The magnetic order is undecided, since the lowest states are too close to rank with confidence."]}, "run_times": {"this_property": ["HSE06 single point with band energies (11 atoms, 36 k-points, bands at 8 k-points, spin-polarised): 45 s on 16 vCPUs (AMD EPYC).", "PBEsol+U single point, 2 runs (11 atoms, 18 k-points, spin-polarised): 7 to 10 s each on 4 vCPUs (AMD EPYC).", "PBEsol+U search for the lowest filling of the orbitals (11 atoms, 18 k-points, spin-polarised, light settings): 12 s on 4 vCPUs (AMD EPYC).", "HSE06 single point with band energies (11 atoms, 36 k-points, bands at 8 k-points, spin-polarised): 3.7 min on 16 vCPUs (AMD EPYC).", "r²SCAN+U single point with independent-particle optics, 2 runs (11 atoms, 192 k-points, spin-polarised): 39 s (1 k-point for the optics, 35 empty bands) and 9.0 min (55 empty bands) on 16 vCPUs (AMD EPYC).", "Together these used 3.8 vCPU-hours."]}}